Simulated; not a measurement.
{"formula": "Si3N4", "crystal": "β-Si3N4", "space_group": "P6_3/m", "property": "how much a point defect lowers the lattice thermal conductivity", "of": {"defect": "As between the atoms", "charge": 2, "unpaired_electrons": 1, "masses_amu": {"As": 74.9}, "1e20_per_cm3_as_percent_of_the_atoms": 0.1}, "series": ["Defects between the atoms in β-Si3N4, at a charge of +2, as scatterers of heat", "As between the atoms in β-Si3N4, at each charge, as a scatterer of heat", "As between the atoms in different crystals, at a charge of +2, as a scatterer of heat"], "method": {"programs": "VASP 6.6.1 for the forces, phono3py 4.13 for three-phonon scattering and the Boltzmann equation, FourPhonon 1.3 for four-phonon scattering, and our own scripts for the sum over the three lowest branches, isotope scattering (by Tamura's formula), relaxations, force constants and T-matrix", "steps": ["The defect's spin and starting structure were taken from a separate search of ours in VASP, among several structures. By that search's energies in r²SCAN, set against HSE06's band edges, this is its stable charge for Fermi levels from 0.14 to 1.8 eV above the valence-band top, in a gap of 5.77 eV.", "It was relaxed in r²SCAN in supercells of 84 and 210 sites, and from r²SCAN's structure in HSE06 and in PBEsol in 84, each at that method's own lattice constants, in a uniform background charge, with its spin held. Its distances and stretching constants are given for the large supercell in r²SCAN, and for the small one in the other two. ", "In each of those, force constants were calculated for the guest and its first neighbours, and for any far-moved or spin-bearing atoms and their neighbours, by moves of ±0.02 Å, with symmetry used for equivalent atoms. In r²SCAN's small supercell that was done for the nearest 19 atoms, out to about the second neighbours, and every method takes the outer ones' part from there. HSE06 and PBEsol take the change from the small supercell to the large one from r²SCAN. Further out, to about 9 Å, the change in the force constants comes from the defect's strain and the pure crystal's third-order constants.", "Each phonon's rate of scattering is the T-matrix's, which holds to all orders for one defect in an endless crystal (after Mingo and others, 2010). It's averaged over the defect's orientations, multiplied by the concentration, and added to the phonon's other rates. A rate that is given for a frequency is a weighted mean over the phonons within about 12% of it, each scaled to it as the fourth power (or within about 20% and as the square, for the pure crystal's). So near a sharp resonance it can be far from the rate at that very frequency. Mass and bonds interfere, so their separate parts don't add up to the whole. A resonance here is a frequency at which one scattering channel's phase shift rises through an odd multiple of π/2, where that channel scatters as strongly as it can. It may be sharp or very broad, and is counted only if the shift goes on by at least 0.1π before it falls back. The shifts are found with the crystal's spectrum smoothed over about 0.2% of its highest frequency, so a resonance that needs a sharper feature of that spectrum, such as a flat band's edge, isn't counted. In 200 tests on coarser grids of frequencies and wavevectors, 96% gave the same result within 3%. In the others the lowest resonance moved by up to 60%, or was found on only one grid.", "The pure crystal was relaxed in each method, at 0 K and with no thermal expansion. HSE06's was relaxed in r²SCAN with the hybrid's change in the forces and stress added, as found in a supercell of 84 atoms.", "Its harmonic force constants come from moving each atom by ±0.02 Å, in r²SCAN in a supercell of 210 atoms. HSE06's and PBEsol's are those, plus the method's own difference from r²SCAN in 84 atoms. Each supercell has one k-point, away from Γ, and a cutoff of 420 eV. The dipoles' long-range part has VASP's Born charges in PBEsol, and the electronic permittivity in r²SCAN from our DFT code. It's multiplied by 1.01 in HSE06 and 0.93 in PBEsol, as fitted to their distant force constants.", "Its third- and fourth-order constants were fitted to the forces in small, randomly shaken supercells, in r²SCAN and in PBEsol. HSE06 has no fit of its own. It takes r²SCAN's, with the third order multiplied by 1.01, the ratio of the two methods' cubic forces in one shaken supercell.", "The conductivity is the lattice's alone, with three-phonon, four-phonon and natural isotope scattering, and is a mean over directions unless one is named. Relaxation times were summed over a mesh of 1,701 wavevectors, except in the three lowest branches, which our own script summed over 6,000 distinct ones that crowd towards Γ. There the three- and four-phonon rates are interpolated, with the three-phonon ones near Γ calculated on meshes two and four times as fine. For longer waves than were calculated, both are taken to fall as the square of the frequency. What the full solution of the Boltzmann equation adds to the relaxation times' result was taken from a mesh of 275 wavevectors, and the tunnelling between branches was added."], "known_error": "This method missed our pass mark against measurements at 300 K. For 11 impurities that give few free carriers, r²SCAN's added thermal resistivity is typically off by a factor of 1.6, either way, where the mark was 1.5. The worst three are off by 2.5 to 3, and the conductivity itself typically by 22%. Of 21 pairs of their samples that differ clearly, 15 are in the right order. A twelfth impurity gave no result. No interstitial is in that check. It's much worse for dopants that give free carriers. For five in Si, 3C-SiC and GaN, the measured added resistivity is typically four times r²SCAN's, and can be far more, probably because the carriers' own scattering is left out. So these values aren't those of a crystal with that many free carriers. The change in the force constants is cut off beyond the nearest atoms, in every method alike. Against r²SCAN's own forces for a frozen sound wave, on ten dopants, that put the bonds' part of the scattering off by about 10% in the middle of the acoustic band, and by a typical factor of 1.5 (2.7 at worst) at the lowest frequencies tested, either way. Against published calculations of 12 defects, r²SCAN's added resistivity is within 40% for nine. For three shallow dopants it's about two to four times smaller than theirs, which we haven't explained."}, "results": {"r²SCAN": {"mean_conductivity_at_300_K_without_free_carriers_W_per_m_K": {"pure": 208, "1e17 per cm³": 207, "1e18 per cm³": 204, "1e19 per cm³": 189, "1e20 per cm³": 124, "1e21 per cm³": 42.6}, "defects_per_cm3_that_lower_it_by": {"a tenth": 1.1e+19, "half": 1.6e+20}, "with_1e20_defects_per_cm3": {"fall_at_300_K_percent": 41, "added_thermal_resistivity_at_300_K_m_K_per_kW": 3.3, "conductivity_at_300_K_with_part_of_the_scattering_W_per_m_K": {"the change of the bonds alone, as if the guest had no mass": 129}, "other_conductivities_W_per_m_K": {"across c, at 300 K": {"pure": 143, "with_defects": 88.3}, "along c, at 300 K": {"pure": 337, "with_defects": 195}, "at 200 K": {"pure": 395, "with_defects": 178}, "at 400 K": {"pure": 137, "with_defects": 93.7}, "at 600 K": {"pure": 80.8, "with_defects": 63.0}, "with boundaries that limit free paths to 20 nm, at 300 K": {"pure": 25.1, "with_defects": 20.8}, "with boundaries that limit free paths to 100 nm, at 300 K": {"pure": 66.8, "with_defects": 46.5}, "with boundaries that limit free paths to 1000 nm, at 300 K": {"pure": 143, "with_defects": 85.2}}, "below_which_half_of_the_heat_is_carried_by_relaxation_times_at_300_K": {"frequency_THz": {"pure": 5.0}, "free_path_nm": {"pure": 260}}, "mean_scattering_rates_of_phonons_at_300_K_per_ns": {"2 THz": {"by_the_defects": 2.4, "by_their_bonds_alone": 0.44, "in_the_pure_crystal": 5.8}, "3 THz": {"by_the_defects": 160, "by_their_bonds_alone": 4.1, "in_the_pure_crystal": 13}, "4 THz": {"by_the_defects": 7.6, "by_their_bonds_alone": 5.9, "in_the_pure_crystal": 17}, "6 THz": {"by_the_defects": 34, "by_their_bonds_alone": 49, "in_the_pure_crystal": 37}, "8 THz": {"by_the_defects": 66, "by_their_bonds_alone": 130, "in_the_pure_crystal": 52}, "12 THz": {"by_the_defects": 80, "by_their_bonds_alone": 130, "in_the_pure_crystal": 86}}}, "lowest_resonance": {"frequency_THz": 1.6}, "the_guest's_neighbours": [{"to": "6 N", "distance_Å": 2.47, "stretching_constant_eV_per_Å2": -1.1}], "principal_stiffnesses_against_moving_that_atom_alone_eV_per_Å2": {"As": [1.8, 7.2, 7.2]}}, "HSE06": {"mean_conductivity_at_300_K_without_free_carriers_W_per_m_K": {"pure": 207, "1e17 per cm³": 207, "1e18 per cm³": 204, "1e19 per cm³": 189, "1e20 per cm³": 124, "1e21 per cm³": 42.9}, "defects_per_cm3_that_lower_it_by": {"a tenth": 1.2e+19, "half": 1.7e+20}, "with_1e20_defects_per_cm3": {"fall_at_300_K_percent": 40, "added_thermal_resistivity_at_300_K_m_K_per_kW": 3.2, "conductivity_at_300_K_with_part_of_the_scattering_W_per_m_K": {"the change of the bonds alone, as if the guest had no mass": 123}, "other_conductivities_W_per_m_K": {"across c, at 300 K": {"pure": 143, "with_defects": 89.3}, "along c, at 300 K": {"pure": 336, "with_defects": 195}, "at 200 K": {"pure": 391, "with_defects": 179}, "at 400 K": {"pure": 137, "with_defects": 94.6}, "at 600 K": {"pure": 81.0, "with_defects": 63.6}, "with boundaries that limit free paths to 20 nm, at 300 K": {"pure": 25.3, "with_defects": 21.0}, "with boundaries that limit free paths to 100 nm, at 300 K": {"pure": 67.2, "with_defects": 46.7}, "with boundaries that limit free paths to 1000 nm, at 300 K": {"pure": 143, "with_defects": 85.8}}, "below_which_half_of_the_heat_is_carried_by_relaxation_times_at_300_K": {"frequency_THz": {"pure": 5.0}, "free_path_nm": {"pure": 260}}, "mean_scattering_rates_of_phonons_at_300_K_per_ns": {"2 THz": {"by_the_defects": 3.7, "by_their_bonds_alone": 0.39, "in_the_pure_crystal": 6.0}, "3 THz": {"by_the_defects": 7.1, "by_their_bonds_alone": 3.2, "in_the_pure_crystal": 13}, "4 THz": {"by_the_defects": 6.9, "by_their_bonds_alone": 6.1, "in_the_pure_crystal": 17}, "6 THz": {"by_the_defects": 43, "by_their_bonds_alone": 81, "in_the_pure_crystal": 37}, "8 THz": {"by_the_defects": 70, "by_their_bonds_alone": 140, "in_the_pure_crystal": 53}, "12 THz": {"by_the_defects": 79, "by_their_bonds_alone": 120, "in_the_pure_crystal": 86}}}, "lowest_resonance": {"frequency_THz": 1.6}, "the_guest's_neighbours": [{"to": "6 N", "distance_Å": 2.45, "stretching_constant_eV_per_Å2": -1.6}], "principal_stiffnesses_against_moving_that_atom_alone_eV_per_Å2": {"As": [1.9, 7.0, 7.0]}}, "PBEsol": {"mean_conductivity_at_300_K_without_free_carriers_W_per_m_K": {"pure": 165, "1e17 per cm³": 165, "1e18 per cm³": 163, "1e19 per cm³": 150, "1e20 per cm³": 100, "1e21 per cm³": 35.2}, "defects_per_cm3_that_lower_it_by": {"a tenth": 1.2e+19, "half": 1.7e+20}, "with_1e20_defects_per_cm3": {"fall_at_300_K_percent": 39, "added_thermal_resistivity_at_300_K_m_K_per_kW": 3.9, "conductivity_at_300_K_with_part_of_the_scattering_W_per_m_K": {"the change of the bonds alone, as if the guest had no mass": 109}, "other_conductivities_W_per_m_K": {"across c, at 300 K": {"pure": 113, "with_defects": 71.2}, "along c, at 300 K": {"pure": 267, "with_defects": 159}, "at 200 K": {"pure": 306, "with_defects": 143}, "at 400 K": {"pure": 110, "with_defects": 76.6}, "at 600 K": {"pure": 65.5, "with_defects": 51.7}, "with boundaries that limit free paths to 20 nm, at 300 K": {"pure": 23.3, "with_defects": 19.5}, "with boundaries that limit free paths to 100 nm, at 300 K": {"pure": 59.0, "with_defects": 41.8}, "with boundaries that limit free paths to 1000 nm, at 300 K": {"pure": 118, "with_defects": 72.3}}, "below_which_half_of_the_heat_is_carried_by_relaxation_times_at_300_K": {"frequency_THz": {"pure": 4.9}, "free_path_nm": {"pure": 210}}, "mean_scattering_rates_of_phonons_at_300_K_per_ns": {"2 THz": {"by_the_defects": 2.8, "by_their_bonds_alone": 0.66, "in_the_pure_crystal": 7.8}, "3 THz": {"by_the_defects": 62, "by_their_bonds_alone": 5.2, "in_the_pure_crystal": 17}, "4 THz": {"by_the_defects": 12, "by_their_bonds_alone": 6.0, "in_the_pure_crystal": 21}, "6 THz": {"by_the_defects": 38, "by_their_bonds_alone": 46, "in_the_pure_crystal": 45}, "8 THz": {"by_the_defects": 75, "by_their_bonds_alone": 100, "in_the_pure_crystal": 66}, "12 THz": {"by_the_defects": 65, "by_their_bonds_alone": 110, "in_the_pure_crystal": 110}}}, "lowest_resonance": {"frequency_THz": 1.6}, "the_guest's_neighbours": [{"to": "6 N", "distance_Å": 2.47, "stretching_constant_eV_per_Å2": -1.0}], "principal_stiffnesses_against_moving_that_atom_alone_eV_per_Å2": {"As": [1.7, 7.3, 7.3]}}}, "agreement": "At 300 K, 1e20 of these defects per cm³ lower the mean conductivity by 41% in r²SCAN, 40% in HSE06 and 39% in PBEsol. So the methods roughly agree on the added resistivity, whose largest value is 1.21 times the smallest. The lowest resonance is at 1.6 THz in r²SCAN, 1.6 THz in HSE06 and 1.6 THz in PBEsol.", "structure": {"host": {"cell_in_Å": {"r²SCAN": {"a": 7.605, "c": 2.906}, "HSE06": {"a": 7.598, "c": 2.902}, "PBEsol": {"a": 7.626, "c": 2.911}}, "sites_in_r²SCAN": [["Si", "6h", 0.1754, 0.406, 0.25], ["N", "2c", 0.3333, 0.6667, 0.25], ["N", "6h", 0.3303, 0.299, 0.25]], "starting_structure": "a measured one from the Crystallography Open Database"}, "the_guest's_place_in_r²SCAN_as_fractions_of_the_cell": [0.0, 0.0, 0.0], "nearby_atoms_in_r²SCAN_in_Å_from_the_guest_with_x_along_a_and_y_in_the_plane_of_a_and_b": [["As", 0.0, 0.0, 0.0], ["N", 1.01, -2.14, 0.7], ["N", 1.34, 1.95, 0.7], ["N", -2.36, 0.19, 0.7], ["N", -1.34, -1.95, -0.7], ["N", -1.01, 2.14, -0.7], ["N", 2.36, -0.19, -0.7], ["Si", -2.27, -1.58, 0.76], ["Si", -0.24, 2.76, 0.76], ["Si", 2.51, -1.17, 0.76], ["Si", 0.24, -2.76, -0.75], ["Si", 2.27, 1.58, -0.75], ["Si", -2.5, 1.17, -0.75], ["N", -2.4, 0.21, -2.18], ["N", -1.38, -1.97, 2.18], ["N", -1.02, 2.18, 2.18], ["N", 2.4, -0.21, 2.18], ["N", 1.02, -2.18, -2.18], ["N", 1.38, 1.97, -2.18]]}, "notes": {"on all the methods": ["These values are for this defect alone, spread at random, with no clusters or precipitates. The higher concentrations may be far more than the crystal can dissolve.", "A charged defect comes with free carriers or with other defects that balance its charge, and their own scattering is left out, as is any heat that carriers conduct. For a shallow dopant, the free carriers can scatter more than the dopant does.", "The charge's pull on the ions is included only within the supercell. In 16 tests in r²SCAN, carrying it on to 11 Å by Coulomb's law typically raised the added resistivity by about 10% (from −4 to +21%), so it's probably a little low here, unless other charges screen that pull. The rates at the lowest frequencies typically rose by half, and at most nearly threefold, while some others fell. In 56 more tests it moved the lowest resonance by over 10% in about a tenth, and at most by a factor of two.", "Scattering by the defect's spin, or by its hopping between equivalent distortions, is left out.", "Spin–orbit coupling is left out.", "In r²SCAN, the added resistivity at 1e20 per cm³ changes by 0.97% without the finest mesh of wavevectors, by relaxation times, and by 4% if the second neighbours' own force constants come from the strain alone.", "Our conductivity of pure β-Si3N4 is about twice the measured one in r²SCAN and HSE06, and 1.5 times in PBEsol. Li and others (1999) found 69 W/(m K) across c and 180 along it, in single grains of a ceramic, and Tatsumi, Togo and Tanaka (arXiv:1612.08480), who quote that, calculated nearly the same. We haven't explained the gap, though fresh force constants in PBEsol gave our own value again within 5%. So our conductivities, and the shares by which defects lower them, may be much too high.", "The pure crystal's own force constants and scattering rates were calculated once beforehand, in 600 core-hours, which the runs below leave out.", "VASP prints its BRMIX warning once in a charged cell's first, rough run, since that starts from neutral atoms' density. That one is harmless."], "on r²SCAN": ["The guest is held so loosely that it would move by 0.18 Å (root mean square) along its softest direction at 300 K, against 0.07 Å in the pure crystal. Harmonic force constants describe that poorly, so these values are rough."], "on HSE06": ["The guest is held so loosely that it would move by 0.17 Å (root mean square) along its softest direction at 300 K, against 0.07 Å in the pure crystal. Harmonic force constants describe that poorly, so these values are rough."], "on PBEsol": ["The guest is held so loosely that it would move by 0.18 Å (root mean square) along its softest direction at 300 K, against 0.07 Å in the pure crystal. Harmonic force constants describe that poorly, so these values are rough."]}, "run_times": ["r²SCAN relaxation in VASP (85 atoms): 381 s on 16 vCPUs (Intel Xeon).", "r²SCAN force constants in VASP, 2 runs (85 atoms): 458 to 1,421 s each on 16 vCPUs (AMD EPYC, Intel Xeon).", "the change in the force constants, and the supercell's stability, 4 runs: 2 s each on 4 vCPUs (AMD EPYC).", "r²SCAN relaxation in VASP (211 atoms): 1,769 s on 32 vCPUs (AMD EPYC).", "r²SCAN force constants in VASP, 2 runs (211 atoms): 1,843 to 3,078 s each on 32 vCPUs (AMD EPYC, Intel Xeon).", "the T-matrix, and the Boltzmann equation in phono3py, 3 runs: 160 to 166 s each on 16 vCPUs (AMD EPYC, Intel Xeon).", "the scattering's phase shifts, for any resonances, 3 runs: 52 to 87 s each on 16 vCPUs (AMD EPYC, Intel Xeon).", "HSE06 relaxation in VASP (85 atoms): 753 s on 32 vCPUs (AMD EPYC).", "HSE06 single point, with the orbitals' phases, in VASP (85 atoms): 265 s on 32 vCPUs (AMD EPYC).", "HSE06 force constants in VASP (85 atoms): 2,056 s on 32 vCPUs (Intel Xeon).", "PBEsol relaxation in VASP (85 atoms): 193 s on 16 vCPUs (Intel Xeon).", "PBEsol force constants in VASP (85 atoms): 831 s on 16 vCPUs (AMD EPYC)."]}